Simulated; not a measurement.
{"formula": "V3Cr2Ga", "space_group": "P4/mmm", "property": "surface energy and work function", "of": {"face": "(1 0 1)", "termination": "VCr, with VGa at 0.93 Å beneath it as cut"}, "method": {"name": "r²SCAN on a slab", "program": "dft", "known_error": "In our r²SCAN tests on four faces of Fe and Ni, work functions were 0.25 to 1.0 eV too low, and Fe's mean surface energy matched measurement; other magnets' are untested."}, "notes": ["The slab was started in the crystal's magnetic order, and no other was tried at the face.", "The surface stress is rough: in our test on one face of a metal, it went from 0.8 to 1.9 N/m with the mesh and the thickness.", "The moments are sizes, for each element's outermost atoms, however deep those lie. Each is within a sphere whose radius is about 0.4 of its atom's shortest bond, so a change in that bond at the face changes the value by that alone.", "The cut breaks 28.7 V–Cr (2.52 to 2.60 Å), 14.4 V–Ga (2.65 Å), 14.4 V–V (3.04 to 3.09 Å), 10.8 Cr–Cr (2.93 to 3.04 Å) and 3.6 Ga–Ga (3.04 Å) bonds per nm², for the two new faces together.", "The slab is bare and stoichiometric. A learned potential (PET-OMat) chose its cut and starting positions, from which r²SCAN relaxed it. A reconstruction may have been missed, and no other thickness was tried.", "The remaining notes are on the crystal's structure and ground state.", "r²SCAN puts the magnetic metals Cr, Fe and Co too low in energy beside many of their compounds, so one that has been made can seem unstable, most of all where that element is among its competing phases.", "r²SCAN can give a metal moments that are too large, or that the real one lacks, and can choose the wrong order."], "values": {"surface_energy_J_per_m2": 2.42, "work_function_eV": 3.63, "tensile_surface_stress_averaged_over_directions_N_per_m": 1.3, "outer_atoms_move_out_from_slab_middle_A": {"V": 0.02, "Cr": -0.08}, "moment_within_spheres_of_topmost_atoms_μB": {"Cr": 3.07, "V": 2.07}, "their_moment_within_spheres_in_the_crystal_μB": {"Cr": 1.57, "V": 1.42}}, "structure": {"cell": {"a": 3.037, "c": 8.658}, "sites": [["V", "1a", 0, 0, 0], ["V", "2g", 0, 0, 0.3213], ["Cr", "2h", 0.5, 0.5, 0.169], ["Ga", "1d", 0.5, 0.5, 0.5]], "relaxed_in": "r²SCAN", "starting_structure": "a calculated one from the Alexandria database", "slab": {"atoms": 48, "thickness_A": 11.5, "surface_cell": {"a": 3.04, "b": 18.35, "gamma": 90.0}}}, "ground_state": {"method": "r²SCAN", "program": "dft", "energy_above_hull_meV_per_atom": 87, "magnetic_order": "antiferromagnetic"}, "notes_on_the_results": {"notes": ["Another cut of this face gives 2.42 J/m²."]}, "run_times": {"this_property": ["The learned potential PET-OMat, first guess at the structure, which DFT may not use (12 atoms): 8 s on 4 vCPUs (AMD EPYC).", "The learned potential PET-OMat, screening and relaxations of candidate slabs, 3 runs (at most 96 atoms): from 42 s (1 face) to 2.8 min (12 faces) on 16 vCPUs, summing to 4.7 min.", "r²SCAN relaxation in a fixed cell, 5 runs (spin-polarised, cell with vacuum): from 35 s (12 atoms, 144 k-points, 5 steps) to 7.4 min (48 atoms, 36 k-points, 8 steps) on 16 vCPUs, summing to 16 min.", "r²SCAN single point, 8 runs (spin-polarised): from 30 s (12 atoms, 324 k-points, cell with vacuum) to 9.4 min (48 atoms, 54 k-points, cell with vacuum) on 16 vCPUs, summing to 20 min.", "Together these used 11 vCPU-hours.", "These runs were for 5 cuts of its faces together."]}}